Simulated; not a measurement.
{"subject": "Diffusion of one Cu adatom on W(110) with Cu in a quarter of its top layer", "series": ["Adatoms on W(110) with Cu in a quarter of its top layer, in which the adatom changes", "Cu adatoms on W(110), with a solute in a quarter of its top layer, in which the solute changes"], "substrate": "The cell has Cu₄W₆₀ and one adatom, in 10.95 × 10.95 Å at 109°, and is 22.2 Å high. It was cut from the bcc crystal (a = 3.162 Å in r²SCAN+rVV10), with close-packed rows along x, and its lowest 32 atoms are held. The added element's arrangement is a chosen model, p(2×2), and wasn't compared with others, such as mixed, clustered or misfitted ones. The clean slab was relaxed in each semilocal method, also from one random shake, which found nothing lower by over 0.02 eV. No other reconstruction was tried, whatever the real face does.", "method": {"r²SCAN+rVV10": "Plane-wave PAW in the DFT code, with a cutoff of 450 eV (the middle of a smooth one), 3 × 3 k-points centred on Γ, Gaussian smearing of 0.15 eV extrapolated to zero, and a dipole correction. Sites and saddles were run without spin, unless a test of each found a lower magnetic state. Each site and saddle is converged to 0.03 eV/Å on DFT's own forces, and each saddle's DFT curvature along its path is negative or nearly zero, unless a doubt says otherwise. Forces had an SCF tolerance of 1e-6 eV an atom, which is looser than the default. Each energy had the default, and the program's search for lower electronic states.", "PBEsol": "Converged in the same way at its own lattice constant (-0.2%), with a cutoff of 420 eV. Its points began at r²SCAN+rVV10's, and it had no search of its own for other sites or paths.", "RPBE": "Converged in the same way at its own lattice constant (+1.1%), with a cutoff of 420 eV. r²SCAN+rVV10's points didn't give its barriers, so it had a search of its own, from those paths.", "search": "The learned potential PET-MAD-S v1.6.0, corrected to this case's 26 r²SCAN+rVV10 points, proposed the structures. From 14 unlike places it found 2 sites and traced 5 paths between sites, and 5 exchanges with one surface atom, of which DFT followed the lowest if it came within about 0.6 eV of the hops. Every energy here is DFT's, but which sites a saddle joins, and the stability of each point in other directions, rest on that corrected potential.", "left_out": "The energies have no zero-point or thermal part, and no spin–orbit coupling. The cell is neutral, and the surface has no defects but those named."}, "known_errors": ["No measurement on a strained, capped, alloyed or partly covered metal was compared. Against 87 measured barriers on flat faces, mostly of metals, r²SCAN+rVV10's median error is 26% (0.08 eV), more often too high than too low, which misses our mark of 20%. Between cases that share an adatom or a substrate and differ by over 0.1 eV, it has the right order in 169 of 186 pairs, with a mean error of 47% of the mean difference. The measurements have errors too, and those of different laboratories sometimes differ severalfold. On the 67 that all three have, the median errors are 25% in r²SCAN+rVV10, 26% in PBEsol and 19% in RPBE.", "Against 26 measured adsorption energies of metal atoms, nearly all on metals, r²SCAN+rVV10's median error is 26% (0.53 eV; always guessing the measured median gives 15%), and it binds too strongly in 21. That misses our mark of 10%.", "A harder search from other starts, begun on another potential, was made for 24 random cases of this sort. It changed none of 31 barriers by over 0.03 eV, and 2 more had a value in only one of the searches. Rearranged structures are only met by chance, and it met one over 0.1 eV below the usual search's lowest in 1 of those cases. In one its lowest site was 1.6 eV (20%) higher.", "In 15 random cases on flat metals, two more layers with a finer k-mesh and more vacuum changed barriers by a mean of 0.01 eV (2% of their mean size) and at most 0.03 eV, and adsorption energies by a mean of 0.04 eV (1% or less of their mean size) and at most 0.14 eV. In 1 case the larger cell gave no barrier. In one more the two cells' lowest sites were unlike structures, 2.8 eV apart.", "In 11 random cases on flat metals, a wider cell changed barriers by a mean of 0.01 eV (3% of their mean size) and at most 0.07 eV, and adsorption energies by a mean of 0.04 eV (1% of their mean size) and at most 0.11 eV. In one more the two cells' lowest sites were unlike structures, 1.1 eV apart."], "meanings": "An adsorption energy is from the clean slab and the free atom, and is negative where the atom binds. A barrier for hopping is the highest saddle on the lowest route that was found from the adatom's lowest site to a copy of it, less that site's energy. A structure counts as rearranged, and not as a site, if an atom of the slab has left its place, or if the adatom lies over 2 Å below where it would touch the slab from above (by covalent radii). In an exchange the adatom takes a surface atom's place, and that atom becomes the adatom. Its barrier also counts from the lowest site.", "energies_eV": {"barrier for hopping, in the easiest direction": {"r²SCAN+rVV10": 0.472, "PBEsol": 0.452, "RPBE": 0.381}, "barrier for exchange with a surface atom": {"r²SCAN+rVV10": 0.835, "PBEsol": 0.792, "RPBE": 0.655}, "adsorption energy": {"r²SCAN+rVV10": -4.046, "PBEsol": -3.992, "RPBE": -3.12}}, "agreement_between_methods": ["The barrier for hopping spans 0.091 eV among these 3 methods, or 21% of their mean size.", "The adsorption energy spans 0.926 eV among these 3 methods, or 25% of their mean size.", "Of the easiest hop and exchange, the easiest hop is lower in r²SCAN+rVV10, PBEsol and RPBE.", "They agree on the sign of each energy that more than one of them gives."], "rates_per_second": {"about": "At 25, 100, 250 and 400 °C, for crossing one copy of that saddle from the site that its barrier counts from, by transition-state theory with no tunnelling or recrossing. Every method takes r²SCAN+rVV10's prefactors, which treat the adatom alone, on a held slab, as a quantum harmonic oscillator. The prefactors haven't been checked against measurements, and an error of 0.1 eV in a barrier changes a rate 49-fold at 25 °C and 5.6-fold at 400 °C.", "hopping, in the easiest direction": {"prefactor": "2.6e12, 2.6e12, 2.6e12, 2.6e12 (from vibrations of 2.2, 4.2 and 5.3 THz at the site, and 3.3 and 5.8 THz across the saddle)", "r²SCAN+rVV10": "2.7e4, 1.1e6, 7.3e7, 7.5e8", "PBEsol": "5.9e4, 2.0e6, 1.1e8, 1.1e9", "RPBE": "9.4e5, 1.8e7, 5.5e8, 3.6e9", "fastest_over_slowest": "35, 17, 7.5, 4.8"}, "exchange with a surface atom": {"prefactor": "2.6e12, 2.6e12, 2.6e12, 2.6e12 (assumed to be that for hopping in the easiest direction, so these rates may be tenfold off or more)", "r²SCAN+rVV10": "2.0e-2, 1.4e1, 2.3e4, 1.4e6", "PBEsol": "1.1e-1, 5.2e1, 6.0e4, 3.0e6", "RPBE": "2.2e1, 3.7e3, 1.3e6, 3.2e7", "fastest_over_slowest": "1.1e3, 2.7e2, 54, 22"}}, "routes_in_r²SCAN+rVV10": {"barrier for hopping, in the easiest direction": "Routes of this height span the whole plane. On the corrected potential one of them has 2 moves, of 2.4 and 3.0 Å, and advances by (-1.8, 5.2) Å.", "barrier for exchange with a surface atom": "On the corrected potential the Cu atom that is pushed out ends 2.8 Å from where the adatom was."}, "sites_and_saddles_in_r²SCAN+rVV10": {"lowest site": {"place": "0.2 Å from a long bridge (the lattice's own site)", "nearest_neighbours_A": "1 Cu at 2.33, 1 W at 2.50, 1 W at 2.74, 1 W at 2.75", "height_over_the_clean_slab's_outermost_atom_A": 1.66, "most_displaced_atom_of_the_slab": "Cu, by 0.24 Å", "adatom's_Bader_charge_e": -0.22, "adatom's_Hirshfeld_moment_muB": 0.0, "change_in_the_work_function_eV": -0.11, "atoms_around_the_adatom_A": "Cu 0.00 0.00 0.00; Cu -0.93 -1.32 -1.68; W 1.08 1.53 -1.66; W -1.67 1.43 -1.64; W 1.90 -1.10 -1.64; W 0.13 0.19 -3.77; W -3.59 -1.13 -1.67; W 0.13 -3.76 -1.67"}, "saddle of the hop": {"energy_over_the_lowest_site_eV": 0.472, "place": "a short bridge", "nearest_neighbours_A": "1 W at 2.47, 1 W at 2.50", "height_over_the_clean_slab's_outermost_atom_A": 2.03, "most_displaced_atom_of_the_slab": "W, by 0.06 Å", "adatom's_Bader_charge_e": -0.21, "adatom's_Hirshfeld_moment_muB": 0.0, "change_in_the_work_function_eV": -0.23, "adatom's_rough_share_of_the_motion_along_the_path": 0.99, "atoms_around_the_adatom_A": "Cu 0.00 0.00 0.00; W 1.38 0.06 -2.04; W -1.45 0.10 -2.03; Cu -0.51 -2.49 -1.99; W 0.36 2.64 -2.04; W 2.23 -2.52 -2.04; Cu -2.35 2.67 -2.02"}, "saddle of the exchange": {"energy_over_the_lowest_site_eV": 0.835, "nearest_neighbours_A": "1 Cu at 2.25, 1 W at 2.52, 2 W at 2.59", "height_over_the_clean_slab's_outermost_atom_A": 1.28, "most_displaced_atom_of_the_slab": "Cu, by 1.70 Å, with its neighbours 1 Cu at 2.25, 1 W at 2.52, 2 W at 2.59 Å", "adatom's_Bader_charge_e": -0.33, "adatom's_Hirshfeld_moment_muB": 0.0, "change_in_the_work_function_eV": 0.09, "adatom's_rough_share_of_the_motion_along_the_path": 0.4, "atoms_around_the_adatom_A": "Cu 0.00 0.00 0.00; Cu 1.30 1.84 0.00; W -1.25 -1.77 -1.29; W -2.06 0.91 -1.28; W 1.54 -1.64 -1.28; W -0.28 -0.39 -3.37; W -0.24 3.48 -1.28; W 3.36 0.93 -1.28; W 2.43 -0.34 -3.39; W -1.13 2.18 -3.39"}, "other site 1": {"energy_over_the_lowest_site_eV": 0.172, "place": "0.2 Å from a long bridge (the lattice's own site)", "nearest_neighbours_A": "2 W at 2.49, 1 Cu at 2.57, 1 W at 2.97", "height_over_the_clean_slab's_outermost_atom_A": 1.74, "most_displaced_atom_of_the_slab": "W, by 0.17 Å", "adatom's_Bader_charge_e": -0.23, "adatom's_Hirshfeld_moment_muB": 0.0, "change_in_the_work_function_eV": -0.11, "atoms_around_the_adatom_A": "Cu 0.00 0.00 0.00; W -1.20 -1.29 -1.75; W 0.81 1.56 -1.75; Cu 1.59 -1.12 -1.68; W -1.98 1.40 -1.71; W -0.13 0.09 -3.82; W -0.19 -3.77 -1.74; W 3.49 1.43 -1.74"}}, "in_the_other_searches": {"RPBE": {"lowest site": {"place": "a long bridge (the lattice's own site)", "nearest_neighbours_A": "1 Cu at 2.42, 1 W at 2.54, 2 W at 2.82", "size_of_the_adatom's_moment_muB": 0.0}, "saddle of the easiest hop": {"place": "a short bridge", "nearest_neighbours_A": "1 Cu at 2.38, 1 W at 2.49", "size_of_the_adatom's_moment_muB": 0.0}}}, "clean_surface": {"work_function_eV": {"r²SCAN+rVV10": 4.79, "PBEsol": 4.75, "RPBE": 4.52}, "top_layer's_d_band_centre_from_the_Fermi_level_eV": {"r²SCAN+rVV10": {"Cu": -2.79, "W": 0.02}}}, "free_atom": {"moment_muB": {"r²SCAN+rVV10": 1.0, "PBEsol": 1.0, "RPBE": 1.0}}, "run_times": ["r²SCAN+rVV10 relaxation of a bulk metal in the DFT code (1 atoms): 9 s on 8 vCPUs (AMD EPYC).", "r²SCAN+rVV10 relaxation of a clean slab (64 atoms): 413 s on 16 vCPUs (AMD EPYC).", "search for sites and paths on the learned potential PET-MAD-S v1.6.0 (65 atoms): 239 s on 8 vCPUs (Intel Xeon).", "r²SCAN+rVV10 single points that steer the search in the DFT code, 4 runs (65 atoms): 124 to 222 s each on 16 vCPUs (AMD EPYC, Intel Xeon).", "search for sites and paths on the learned potential PET-MAD-S v1.6.0, corrected to the DFT points so far, 7 runs (65 atoms): 274 to 421 s each on 8 vCPUs (AMD EPYC).", "r²SCAN+rVV10 points that settle a minimum, and its search for lower states, in the DFT code, 2 runs (65 atoms): 438 to 637 s each on 16 vCPUs (AMD EPYC).", "r²SCAN+rVV10 points that settle a saddle, and its search for lower states, in the DFT code, 3 runs (65 atoms): 871 to 1,772 s each on 16 vCPUs (AMD EPYC 9755, Intel Xeon).", "r²SCAN+rVV10 single point of a clean slab, with the search for lower states, in the DFT code (64 atoms): 517 s on 16 vCPUs (AMD EPYC).", "r²SCAN+rVV10 states of a free atom in the DFT code (1 atoms): 31 s on 8 vCPUs (AMD EPYC).", "r²SCAN+rVV10 single points for the adatom's vibrations in the DFT code, 2 runs (65 atoms): 206 to 279 s each on 16 vCPUs (AMD EPYC, Intel Xeon).", "PBEsol relaxation of a bulk metal in the DFT code (1 atoms): 8 s on 8 vCPUs (AMD EPYC).", "PBEsol relaxation of a clean slab, 2 runs (64 atoms): 23 to 314 s each on 16 vCPUs (AMD EPYC).", "PBEsol single point of a clean slab, with the search for lower states, in the DFT code (64 atoms): 272 s on 16 vCPUs (AMD EPYC).", "PBEsol states of a free atom in the DFT code (1 atoms): 11 s on 8 vCPUs (AMD EPYC).", "PBEsol points that settle a minimum, and its search for lower states, in the DFT code, 2 runs (65 atoms): 197 to 319 s each on 16 vCPUs (AMD EPYC, Intel Xeon).", "PBEsol points that settle a saddle, and its search for lower states, in the DFT code, 3 runs (65 atoms): 228 to 404 s each on 16 vCPUs (AMD EPYC, Intel Xeon).", "RPBE relaxation of a bulk metal in the DFT code (1 atoms): 7 s on 8 vCPUs (AMD EPYC).", "RPBE relaxation of a clean slab, 2 runs (64 atoms): 32 to 581 s each on 16 vCPUs (AMD EPYC, AMD EPYC 9755).", "RPBE single point of a clean slab, with the search for lower states, in the DFT code (64 atoms): 456 s on 16 vCPUs (Intel Xeon).", "RPBE states of a free atom in the DFT code (1 atoms): 11 s on 8 vCPUs (AMD EPYC).", "RPBE points that settle a minimum, and its search for lower states, in the DFT code, 2 runs (65 atoms): 367 to 478 s each on 16 vCPUs (AMD EPYC, Intel Xeon 6975P-C).", "RPBE points that settle a saddle, and its search for lower states, in the DFT code, 3 runs (65 atoms): 265 to 887 s each on 16 vCPUs (AMD EPYC, AMD EPYC 9755, Intel Xeon).", "RPBE single points that steer the search in the DFT code, 2 runs (65 atoms): 52 to 244 s each on 16 vCPUs (AMD EPYC 9755, Intel Xeon 6975P-C)."]}